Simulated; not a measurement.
{"title": "A matched pair for the selective deposition of Ru: Ru(tmm)(CO)₃, with no inhibitor, on NH-covered TiN and on SiO₂", "precursor": "Ru(tmm)(CO)₃ [tricarbonyl(trimethylenemethane)ruthenium]", "co-reactant": "H₂ [hydrogen]", "series": ["Selective deposition: Ru(tmm)(CO)₃ [tricarbonyl(trimethylenemethane)ruthenium], with no inhibitor, on two surfaces. The first is each member in turn, and the second is amorphous SiO₂ with 4.1 OH per nm²", "Selective deposition: each precursor, with no inhibitor, on two surfaces. The first is TiN(111), with a full layer of NH in the places of the next N, and the second is amorphous SiO₂ with 4.1 OH per nm²"], "method": "Plane-wave PAW DFT, on periodic slabs. Learned potentials quenched any glass and proposed the poses and paths, and r²SCAN+rVV10 refined the lowest, so it gives the structures, bond lengths and charges. The other functionals' energies are single points on those structures, with hybrids only where the slab has a gap. A lower pose or path may exist, and only a few sorts of first reaction were searched.", "known_errors": "Such calculations failed our test of whether they predict a measured selectivity. A kinetic rule, which we fixed beforehand, turned their energies into a call of growth on one surface, on the other, or with no selectivity. It was right for 22 of 50 published cases (44%), where always saying “no selectivity” is right for 25. Of the 25 selective cases it got 6 and had 3 backwards, and it called 9 of the other 25 selective. Where all the functionals agreed it was right for 19 of 38. On 24 further cases it got 11, as does that same guess. This tests the slabs, the energies and that rule together, and says nothing of any one energy's accuracy. The simpler comparisons of rates that are given here weren't tested themselves, and neither they nor the methods' agreement should be read as a forecast of whether or where a film grows. Each surface is one small, ideal patch, which is taken to stay as it is. A rate is that of the most reactive site that was found, however scarce, so a face with few such sites can seem as reactive as one with many. Steps, grain boundaries, dirt, later reactions, the precursor's decomposition in the gas and the growth of nuclei are left out, so a ratio of first steps' rates isn't a film's selectivity. This method's transition states missed our check against measurements: r²SCAN+rVV10 put 18 of 19, mostly of small molecules on silicon and metals, lower against the gas than experiments do, and was off by 0.38 eV on average (76% of their mean size, or 3.7 decades in a rate at 250 °C), and rev-vdW-DF2 by 0.30 eV (59%). A second check judged r²SCAN+rVV10's mean errors by pass marks that we fixed beforehand. Its measurements are mostly of small molecules, and its desorptions mostly of weakly bound ones, near 200 K. The 55 free-energy barriers to desorption from metals were 22% off, mostly too high, which passes, but is no better than guessing one value for all (rev-vdW-DF2 was 30% off, mostly too low, and misses). Without Au and Ag r²SCAN+rVV10's error is 32%, which would miss. The 31 on bare oxides and graphite were 18% off, which passes (rev-vdW-DF2 was 29% off, and misses). The 20 prefactors of desorption were 1.5 decades off, mostly too high, which only just passes, but is no better than guessing one value for all. The 16 free-energy barriers to a first reaction on metals were 26% off, mostly too low, which misses (rev-vdW-DF2 was 26% off, mostly too low, and misses). The 14 free-energy barriers to a layer's decomposition on metals were 51% off, mostly too high, which misses, and is no better than guessing one value for all (rev-vdW-DF2 was 50% off, and misses). The worst was four times too high, in a perfect layer that left its fragments no free site, and 3 more layers gave no value. The 10 chances that a precursor reacts at a collision were 4.2 decades off, too high in 8, which misses, and is no better than guessing one value for all (rev-vdW-DF2 was 4.0 decades off, too high in 8, and misses). About half of those references are our estimates from the dose that saturates a face, whereas the calculation is for its best site. The 12 chances that H₂ or CH₄ reacts at a collision with a metal were 1.6 decades off, too high in 12, which passes (rev-vdW-DF2 was 1.0 decades off, too high in 10, and passes). The 43 full layers' densities were 27% off, which misses. On metals the outcome was right for 42 of 43 molecules that react on heating, and 18 of 27 that leave whole, which misses. Another 5 of its slowest cases hadn't ended. No rate was checked for a precursor of Mo, Ru or Hf, on a native oxide, or for any precursor on a layer. The SiO₂ slab isn't in its lowest form. The values here count from the slab as it was prepared, unless they say otherwise.", "definitions": "Energies are electronic ones, in eV, with no zero-point term. A binding energy, a top and a reaction energy count from the surface and the molecule apart, and are negative where they lie lower. A reaction's top is its highest saddle, or what stands in for one, and its products may lie higher still. Its barrier is that top above the whole molecule's bound state, as it's given. No barrier was searched between that state and the gas or a path's start, so the desorption barrier is taken as the binding's size. A reaction's values are those of the site where its path was followed, and its product may lie lower at another. A table of the fastest reaction's rates takes each method's own fastest at each temperature. A star marks what is bound to the surface, and ·H a molecule or ligand that has taken up a hydrogen.", "rates": {"about": "Rates are by transition-state theory, from each named method's energies on r²SCAN+rVV10's structures, with a value for each temperature. The spread is the range of the methods' logarithms. rev-vdW-DF2 and optB88-vdW are close kin, so their agreement shows little. Gases are ideal, with their translation, rigid rotation, symmetry number and spin. Calculated vibrations are r²SCAN+rVV10's harmonic ones, of the whole molecule and of the surface's light atoms that it engages. A small imaginary one counts as real, and any under 50 cm⁻¹ is raised to that. Estimated vibrations come from a rule of ours, which turns a gas's rigid motions into soft vibrations and is fitted to calculated ones, so their prefactors are only typical ones. On 919 calculated states, most of them outside that fit, it misses the free energy's thermal part by 12% on average (about 13-fold in a rate at 280 °C), and by far more with bulky ligands, so it's shifted to match a like calculated state where there is one. Where H₂ meets a precursor's fragment, the estimate for a top or an added product is instead the median of the like calculated ones, which misses those by 7% on average. Every site is taken to cover 0.2 nm², to match the calculated one, to ignore its neighbours and to trap each molecule that strikes it while it's empty. Desorption follows from that by detailed balance. “At once” marks a constant over kT/h, about 10¹³ s⁻¹, where this theory fails and no spread is given. A reaction's rate is how fast an unreacted site is converted for good, if that were its only reaction. A product can fall back until its by-product leaves, or until a further step uses it up, which is assumed to take a second. Only the time that a site spends unreacted is counted, so a rate can exceed that step's. The rate includes the wait for a molecule, so it can't exceed the collisions, and methods that all reach that limit may still differ on the barrier. Tunnelling, other conformers and a weakly bound molecule's free gliding are left out, so the spread isn't the whole error. These are single steps on an ideal face, and not rates of growth.", "celsius": [150, 250, 350], "pressures_Pa": {"precursor": 10, "co-reactant": 100}}, "surfaces": {"NH-covered TiN": {"is": "TiN(111), with a full layer of NH in the places of the next N", "note": "The full, ordered layer is an idealised ending.", "work_function_eV": {"r²SCAN+rVV10": 2.49}}, "SiO₂": {"is": "amorphous SiO₂ with 4.1 OH per nm²", "note": "This is one patch of 1.5 nm² of one glass, whose sites differ from each other and from other patches'. It has strained small rings, and hollows about 5 Å deep.", "its_form_here": "These are the values of another form of the surface, 0.02 eV below the prepared one in r²SCAN+rVV10, to which it relaxed once a molecule was taken off.", "slab's_band_edges_from_the_vacuum_eV": {"r²SCAN+rVV10": {"highest_filled": -7.92, "lowest_empty": -1.73}, "HSE06-D3(BJ)": {"highest_filled": -8.86, "lowest_empty": -1.55}}}}, "precursor_on_the_clean_surfaces": {"NH-covered TiN": {"cell": "0.93 nm², 120 atoms before the gas, 3×3 k-points and 540 eV", "whole_molecule": {"held_by": "no bond or hydrogen bond, going by distances", "shortest_distances_Å": {"its H to the face's H": 2.03}, "bader_charge_of_the_bound_molecule_e": -0.02, "binding_energy_eV": {"r²SCAN+rVV10": -0.51, "rev-vdW-DF2": -0.42, "optB88-vdW": -0.58, "spread": "0.16 eV (31%)"}, "vibrations": "calculated", "desorption": {"log10_rate_constant_per_second": {"r²SCAN+rVV10": [12.1, "at once", "at once"], "rev-vdW-DF2": ["at once", "at once", "at once"], "optB88-vdW": [11.4, 12.4, "at once"]}}}, "fastest_reaction_by_r²SCAN+rVV10_at_250_C": {"equation": "Ru(tmm)(CO)₃ → Ru(tmm)(CO)₂* + CO", "doubts": ["Some of these results are doubtful; see the notes after them."], "sort": "loss of its CO to the gas", "lengths_at_its_top_Å": {"Ru–C, parting": 3.26}, "barrier_eV": {"r²SCAN+rVV10": 1.71, "rev-vdW-DF2": 1.68, "optB88-vdW": 1.56, "spread": "0.15 eV (9%)"}, "top_eV": {"r²SCAN+rVV10": 1.2, "rev-vdW-DF2": 1.26, "optB88-vdW": 0.98, "spread": "0.28 eV (23%)"}, "reaction_energy_with_the_by_product_in_the_gas_eV": {"r²SCAN+rVV10": 1.12, "rev-vdW-DF2": 1.17, "optB88-vdW": 0.94, "spread": "0.23 eV (21%)"}, "desorption_barrier_of_the_by_product_eV": {"r²SCAN+rVV10": 0.21, "rev-vdW-DF2": 0.18, "optB88-vdW": 0.26, "spread": "0.08 eV (38%)"}, "vibrations": "calculated", "log10_prefactor_per_second_at_250_C": 14.2, "notes_on_the_results": {"doubts": ["Its product is a neutral RuC₆H₆O₂ with no bond to the face, which could desorb. That wasn't calculated, so its rate isn't that of anything's staying, and leaves out any escape before that product falls back."]}}, "log10_rate_of_the_fastest_reaction_per_site_per_second": {"r²SCAN+rVV10": [-13.6, -10.8], "rev-vdW-DF2": [-14.4, -11.4, -9.4], "optB88-vdW": [-11.1, -8.7, -7.1]}}, "SiO₂": {"cell": "1.45 nm², 101 atoms before the gas, 1×1 k-points and 540 eV", "whole_molecule": {"held_by": "1 hydrogen bond between its O and the face's H", "shortest_distances_Å": {"its O to the face's H": 2.04}, "bader_charge_of_the_bound_molecule_e": 0.04, "binding_energy_eV": {"rev-vdW-DF2": -0.73, "optB88-vdW": -1.06, "HSE06-D3(BJ)": -0.93, "ωB97M-V": -0.89}, "vibrations": "calculated", "desorption": {"log10_prefactor_per_second_at_250_C": 17.6, "log10_rate_constant_per_second": {"r²SCAN+rVV10": [8.8, 10.5, 11.6], "rev-vdW-DF2": [10.3, 11.7, 12.7], "optB88-vdW": [6.3, 8.5, 9.9], "HSE06-D3(BJ)": [7.9, 9.8, 11.0], "ωB97M-V": [8.4, 10.2, 11.4], "spread": [4.0, 3.2, 2.8]}}}, "fastest_reaction_by_r²SCAN+rVV10_at_250_C": {"equation": "O–H* + Ru(tmm)(CO)₃ → O–Ru(CO)₃(tmm·H)*", "doubts": ["Some of these results are doubtful; see the notes after them."], "sort": "addition of the face's O–H to its tmm ligand and its Ru", "lengths_at_its_top_Å": {"O–H, parting": 1.51, "H–C, forming": 1.3, "Ru–O, forming": 3.41}, "bader_charge_of_the_gas's_atoms_at_its_end_e": 0.73, "barrier_eV": {"r²SCAN+rVV10": 1.03, "rev-vdW-DF2": 0.96, "optB88-vdW": 0.96, "HSE06-D3(BJ)": 1.05, "ωB97M-V": 1.02, "spread": "0.09 eV (9%)"}, "top_eV": {"r²SCAN+rVV10": 0.17, "rev-vdW-DF2": 0.24, "optB88-vdW": -0.1, "HSE06-D3(BJ)": 0.12, "ωB97M-V": 0.13, "spread": "0.34 eV (200%)"}, "reaction_energy_eV": {"r²SCAN+rVV10": -1.23, "rev-vdW-DF2": -1.05, "optB88-vdW": -1.39, "HSE06-D3(BJ)": -1.19, "ωB97M-V": -1.33, "spread": "0.34 eV (28%)"}, "vibrations": "calculated", "log10_prefactor_per_second_at_250_C": 12.0, "notes_on_the_results": {"doubts": ["By r²SCAN+rVV10 at 250 °C its product mostly falls back, so its rate rests on the assumed further step, and would be higher if that is quicker.", "Its reaction energy is that of a lower form of the product, to which no way was calculated."]}}, "log10_rate_of_the_fastest_reaction_per_site_per_second": {"r²SCAN+rVV10": [-3.4, -3.8, -5.5], "rev-vdW-DF2": [-4.3, -5.5, -6.9], "optB88-vdW": [-0.3, -2.2, -4.2], "HSE06-D3(BJ)": [-2.8, -4.1, -5.8], "ωB97M-V": [-3.0, -3.0]}, "other_reactions": [{"equation": "Ru(tmm)(CO)₃ → Ru(tmm)(CO)₂* + CO", "doubts": ["Some of these results are doubtful; see the notes after them."], "r²SCAN+rVV10": {"top_eV": 1.03, "reaction_energy_with_the_by_product_in_the_gas_eV": 0.93}, "notes_on_the_results": {"doubts": ["Its saddle is very loose, or another motion's."]}}]}}, "co_reactant_on_the_clean_surface": {"NH-covered TiN": {"cell": "0.93 nm², 120 atoms before the gas, 3×3 k-points and 540 eV", "whole_molecule": {"held_by": "no bond or hydrogen bond, going by distances", "shortest_distances_Å": {"its H to the face's H": 2.31}, "bader_charge_of_the_bound_molecule_e": 0.0, "binding_energy_eV": {"r²SCAN+rVV10": -0.06, "rev-vdW-DF2": -0.06, "optB88-vdW": -0.07, "spread": "0.01 eV"}, "vibrations": "calculated", "desorption": {"log10_rate_constant_per_second": {"r²SCAN+rVV10": ["at once", "at once", 13.0], "rev-vdW-DF2": ["at once", 13.0, 13.0], "optB88-vdW": [12.9, 12.9, 12.8], "spread": [null, null, 0.2]}}}, "reactions": "None was found, of the sorts that are searched."}}, "comparison": {"about": "These are calculated steps on ideal slabs, and no forecast of whether or where a film grows, even where the methods agree. A rule that we built on such steps called 22 of 50 published cases of selective deposition rightly (44%), where always saying “no selectivity” gets 25. What follows comes from the same states as the rates above. The precursor's uptake is how often an empty site gains it for at least a second. Where the bound molecule stays that long, every collision is assumed to count, less any that a calculated saddle before that state turns back. Otherwise it's the collisions times the chance of its likeliest reaction that leaves its central atom there. It has a range where a product can fall back or carry that atom off, or where the whole molecule, if it ignored its neighbours, would fill most sites but leaves within a second, as the further step that uses that state up takes a second or no time. Where r²SCAN+rVV10 has a by-product leave within that second, its calculated exit is the further step, and gives no range.", "at_250_C": "By r²SCAN+rVV10, on NH-covered TiN the precursor soon desorbs, and has no reaction, as far as our few DFT runs show, that leaves its central atom there. On SiO₂ the precursor is taken up by reacting (O–H* + Ru(tmm)(CO)₃ → O–Ru(CO)₃(tmm·H)*), at about 10^-4 s⁻¹."}, "run_times": {"about": "Measured hours of all the calculations that this pair draws on, most of which other records share. A card is a GPU.", "programs": ["dft", "dft", "PET-MAD-S 1.6.0", "dft-python", "simple-dftd3 1.7"], "r²SCAN+rVV10": {"core_hours": 761.62, "card_hours": 0.11}, "rev-vdW-DF2": {"core_hours": 29.02}, "optB88-vdW": {"core_hours": 24.13}, "HSE06-D3(BJ)": {"core_hours": 5.19, "card_hours": 0.09}, "ωB97M-V": {"core_hours": 29.33, "card_hours": 0.23}, "searches, and other runs": {"core_hours": 230.23, "card_hours": 0.19}}}